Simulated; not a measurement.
{"formula": "Y2PtGe2", "space_group": "C2/m", "property": "magnetic ground state among collinear orders", "method": {"name": "r²SCAN", "program": "dft", "known_error": "On metals with no moment on V to Ni or in an f shell in our tests, it told rightly whether a magnet has a net moment or is an antiferromagnet in 4 of 7, gave moments to 7 of 18 that have no magnetic order, and made weak magnets' moments several times too large. Its competing phases and elements may have used any of our builds. Put on one zero, their energies agreed within 0.13 meV per atom in nine of ten, but about one magnetic run in fifty ended in another state."}, "notes": ["The moments are spins alone, and a site's is that within a sphere whose radius is about 0.4 of its atom's shortest bond.", "A label such as Y2 counts that element's sites, in the structure's order.", "The values with spin–orbit coupling rest on a further run, with no atom moved and the spins started along c. All the others leave it out.", "The polarisation is averaged over about 0.1 eV."], "caution": "Some of these results are doubtful; see the notes after them.", "structure": {"cell": {"a": 10.455, "b": 4.337, "c": 10.4, "beta": 117.64}, "sites": [["Y", "4i", 0.0132, 0, 0.3301], ["Y", "4i", 0.1891, 0, 0.1129], ["Pt", "4i", 0.2701, 0, 0.6642], ["Ge", "4i", 0.357, 0, 0.4461], ["Ge", "4i", 0.4775, 0, 0.1133]], "relaxed_in": "r²SCAN", "starting_structure": "a calculated one from the Alexandria database"}, "values": {"magnetic_order": "ferromagnetic", "kind_of_order_is_decided_in_this_method": false, "net_moment_μB_per_formula_unit": 0.32, "magnetisation_T": 0.036, "site_moments_μB": {"Y2": 0.1}, "spin_polarisation_at_fermi_level_percent": 50, "with_spin_orbit": {"net_spin_moment_μB_per_formula_unit": 0.29}, "without_it_on_the_same_k_points": {"net_spin_moment_μB_per_formula_unit": 0.3}, "list_of_orders": [{"order": "parallel spins", "energy_meV_per_magnetic_atom": 0}, {"order": "no moments", "energy_meV_per_magnetic_atom": 5.4}]}, "ground_state": {"method": "r²SCAN", "program": "dft", "energy_above_hull_meV_per_atom": 20}, "notes_on_the_results": {"notes": ["By their coarse meshes of k-points, the list's energies can be several meV off.", "The magnetic order is undecided, since the lowest states are too close to rank with confidence. One of them has no moments, and the values are for another. DFT often gives a metal weak moments that the real one lacks, so this one's may not be real.", "This is the lowest state found from seven collinear starts. The list's distances and energies, per magnetic atom, are from rougher runs with fewer k-points, on the structure relaxed from parallel spins. With the two compared states relaxed and with the full k-points, the best other state lies 3.9 meV per magnetic atom higher. The atoms that count as magnetic here are half of the Y."]}}